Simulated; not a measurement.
{"formula": "Cd4Te3S", "space_group": "Pmm2", "property": "large polarons", "method": {"name": "r²SCAN+rVV10, by Fröhlich's model and Feynman's solution of it, from the band masses, the Born charges and the vibrations at Γ, with the response to a field in r²SCAN", "program": "dft", "known_error": "In our tests on six simple semiconductors and halides, the electrons' coupling lay within 20% of the value that follows from measurements in five (listed by Devreese, arXiv:cond-mat/0004497) and was half of it in CuCl (whose measured phonon we took from memory), and holes, edges of d or f bands and compounds of Pb, Bi or Po weren't tested."}, "notes": ["Spin–orbit coupling is left out. Where an edge is made of the levels of Te, other than s levels, it can change that carrier's mass severalfold, and the other values change with the mass.", "Masses are in electron masses, at the polar phonons' energy from each band edge, and α is the Fröhlich coupling. The model leaves out short-range forces, which can trap a carrier whatever its α.", "The remaining notes are on the crystal's structure and ground state.", "Without spin–orbit coupling, a narrow gap in r²SCAN+rVV10 of a compound of Sb, Te, Hg or Tl can be too wide as well as too narrow.", "With spin–orbit coupling a gap in r²SCAN+rVV10 is usually too narrow, so it needn't be nearer the real one than the gap without."], "caution": "Some of these results are doubtful; see the notes after them.", "structure": {"cell": {"a": 4.493, "b": 9.017, "c": 6.305}, "sites": [["Cd", "1a", 0, 0, 0], ["Cd", "1b", 0, 0.5, 0.0561], ["Cd", "2h", 0.5, 0.2697, 0.4989], ["Te", "1c", 0.5, 0, 0.2673], ["Te", "2g", 0, 0.2628, 0.7653], ["S", "1d", 0.5, 0.5, 0.2623]], "relaxed_in": "r²SCAN+rVV10", "starting_structure": "a calculated one, made by putting other elements into a structure from the Materials Project or the Crystallography Open Database and relaxing it with the learned potential PET-OMat"}, "values": {"electron_frohlich_coupling": 0.336, "electron_polaron_binding_meV": 8.2, "electron_polaron_mass_m_e": 0.11, "hole_frohlich_coupling": 0.83, "hole_polaron_binding_meV": 20, "hole_polaron_mass_m_e": 0.52, "mean_longitudinal_polar_phonon_meV": 24}, "ground_state": {"method": "r²SCAN+rVV10", "program": "dft", "energy_above_hull_meV_per_atom": 21, "magnetic_order": "none"}, "notes_on_the_results": {"notes": ["ε∞ is 7.15 and ε₀ is 10.5, and 1/ε∞ − 1/ε₀, as a mean over directions, is 0.0443. The longitudinal polar modes that screen most lie between 20 and 33 meV.", "Electrons, at Γ: the conductivity mass is 0.10, and α uses ⟨√m⟩² = 0.10. Summed over the polar modes, α is 0.34, and with a mean phonon of 24 meV the length √(ħ/2mω) is 39.5 Å. The polaron is bound by 8.2 meV, and its mass is 0.11.", "Holes, at Γ: the conductivity mass is 0.40, and α uses ⟨√m⟩² = 0.61. Summed over the polar modes, α is 0.83, and with a mean phonon of 24 meV the length √(ħ/2mω) is 16.1 Å. The polaron is bound by 20.2 meV, and its mass is 0.52. With the band's anisotropy, the coupling adds to the polaron's mass, to first order, as α = 1.44 would in a round band. By direction and band, the masses run from about 0.086 to 82 or more, so one mass stands for them only roughly.", "Each band within 0.12 eV of an edge is calculated out to 0.4 Å⁻¹ from it, and interpolated smoothly between the calculated directions. The conductivity mass is from the carriers' mean squared speed in those bands, by Boltzmann's weights. Their kT is set to two fifths of the phonons' energy, so that a parabolic band's current would be carried at that energy.", "For the coupling and the range of masses, a band is taken as a parabola in each direction, which understates α and the polaron's mass where it flattens further out. Where it doesn't reach the phonons' energy, the parabola is fitted where it comes nearest to that, and is rough. In the coupling, a split-off band counts by its Boltzmann factor at 300 K, or is left out if it's over 0.04 eV away and flat in some direction. A polaron's mass is the conductivity mass times the factor that Feynman's whole solution gives for the ellipsoid that best fits its band.", "With so narrow a calculated gap, ε∞ and a light band's mass can be far off, and the polarons' values with them.", "The remaining notes are on the crystal's structure and ground state.", "Another structure of this formula, one from Alexandria in space group Pmn2_1, lies 7 meV per atom below the crystal."]}, "run_times": {"this_property": ["r²SCAN+rVV10 finite-difference Γ-point phonons with their ground state (8 atoms, 96 k-points): 55 s on 16 vCPUs (AMD EPYC).", "r²SCAN DFPT permittivity and Born charges with their ground state (8 atoms, 96 k-points, 350-point k-mesh for the density and further k-points of its own for the field's response): 3.5 min on 4 vCPUs (AMD EPYC 9R45).", "r²SCAN+rVV10 single point with band energies, 2 runs (8 atoms, 96 k-points): 17 s (bands at 56 k-points) and 63 s (bands at 169 k-points) on 4 vCPUs.", "Together these used 34 vCPU-minutes."]}}